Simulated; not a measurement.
{"fragment": "Si", "formula": "Si", "covered_by": "Si*, 12 in the cell, or 10.7 a nm²", "face": "Mo(110)", "about": "Part of a network of reactions for the thermal atomic layer deposition of Mo on itself. The slab was cut from the crystal at rev-vdW-DF2's lattice (a = 3.149 Å), and is 6.7 Å thick, with its lowest 50% of atoms held. In rev-vdW-DF2's tests of this slab with Cl, CO and an adatom, a finer k-mesh than the energies' moved an energy of adsorption by up to 0.03 eV (1.5%), a wider cell (where the site was the same) by 0.02 eV (0.8%), and more held layers by 0.02 eV (0.9%), where the percentages are of those energies' mean size. ", "method": "Plane-wave PAW DFT in our DFT code. rev-vdW-DF2 made the structures and vibrations, from starts that learned potentials proposed, and r²SCAN+rVV10, optB88-vdW and RPBE are single points on those structures. optB88-vdW is close kin to rev-vdW-DF2, so their agreement shows little. RPBE has no dispersion, so it binds large fragments too weakly, to the slab and to each other. A star marks what is adsorbed. Energies are electronic, with no zero-point energy unless they say so. PET-MAD ran with D3 dispersion. The slab is Mo64, with its lowest 32 atoms held, in a cell of 1.12 nm² by 22.5 Å, with a dipole correction. Its k-mesh is 2×2 shifted for structures and 3×3 for energies, which are extrapolated from a Gaussian smearing of 0.2 eV. Each energy had a search for lower electronic states. rev-vdW-DF2's also tested for a magnet, and the other methods have spin only where it found one. In a bond or a structure the slab's atoms are marked (s) and the layer's (l), and z is from the slab's highest atom under the layer alone. Atoms count as bonded within 1.22 times the sum of their covalent radii plus 0.1 Å, and hollows of different stacking aren't told apart. Wavenumbers are with the slab held still, so by the reduced mass the stretch of a bond to one of its atoms is too low, by up to about half where that atom is much the lighter. The layer is held still too, so the stretch of a heavy atom's bond to one of its light atoms can be several times too low. The layer serves as the surface. Its atoms stay near their places in the lowest arrangement found in which all touch the slab, and none of the slab's moves by over about 1.8 Å. Each energy is taken against that layer alone. Whatever the equation names is added to the whole layer. Whether such a layer would form, or last at a process's temperature, isn't tested here.", "the_layer_alone_in_rev-vdW-DF2": {"copies_by_their_bonds": {"Si to 4 Mo": 8, "Si to 3 Mo": 4}, "contacts_of_bonding_length_between_copies": {"Si–Si": 12}}, "known_errors": ["Against 9 binding energies of H, O and small molecules on Ru, Rh and Ir, derived from measurements, the mean absolute error was 0.33 eV (29% of the mean size) in rev-vdW-DF2, 0.49 (43%) in r²SCAN+rVV10, 0.33 (29%) in optB88-vdW and 0.29 (25%) in RPBE. In rev-vdW-DF2, all of them were too strong. RPBE's error is mostly that of NH₃ and two alkanes, which it binds too weakly or not at all. In rev-vdW-DF2, 7 differences between them of over 0.2 eV (0.61 on average) were 25% off, and 100% had the right sign. So rev-vdW-DF2 missed our pass mark (0.2 eV and 25%, with differences under 50% off and 85% right in sign). Trends between faces are barely tested. No measured case had a halogen, a precursor or a large ligand, or was on Mo or a compound.", "No measured case had B, Si, P, a bare cluster or a C–C scission, and the error in an energy of formation grows with each atom.", "That check is of clean faces. Among spectators only two values were checked, water's binding among O on Ru and CO's barrier to burning among O on Rh (with 0.44 of a layer, against the measured 0.5), and the mean absolute error was 0.18 eV (20% of the mean size) in rev-vdW-DF2, 0.33 (37%) in r²SCAN+rVV10, 0.18 (21%) in optB88-vdW and 0.27 (30%) in RPBE. These are too few for a pass.", "A lower arrangement may exist. A fragment that is no step's reactant has seldom had such a start.", "Of 161 random states and tops on covered faces, a search twice as long from another seed found one lower by over 0.1 eV for 29 (18%), by 1.12 eV at most, and only a higher one for 25. It found one for 1 of the 2 that had none.", "In 14 random cases with no spin in the narrower cells, VASP's r²SCAN+rVV10 gave the saddles' heights over their two ends within 0.008 eV of this program's on average (1.0% of their mean size), and 0.04 eV at worst."], "search": "The learned potential PET-MAD relaxed 32 starts. Another learned potential relaxed the lowest again, with more starts. DFT relaxed 5 of the proposed structures.", "reaction": "SiH4(g) → Si* + 2 H2(g)", "its_energy_eV": {"covered": {"rev-vdW-DF2": -0.79, "r²SCAN+rVV10": -0.74, "optB88-vdW": -0.55, "RPBE": -0.5, "range": "0.29 eV, 45% of their mean size (0.24 eV without RPBE)", "signs": "agree"}, "clean": {"rev-vdW-DF2": -1.16, "r²SCAN+rVV10": -1.19, "optB88-vdW": -1.05, "RPBE": -0.89}}, "rise_from_the_clean_face_eV": {"rev-vdW-DF2": 0.37, "r²SCAN+rVV10": 0.46, "optB88-vdW": 0.5, "RPBE": 0.39, "range": "0.13 eV, 30% of their mean size (0.13 eV without RPBE)", "signs": "agree"}, "in_rev-vdW-DF2": {"bonded": "Si to 3 Mo and 2 Si", "bonded_on_the_clean_face": "Si to 4 Mo", "bonds_to_the_slab_Å": {"Si1–Si(l)": [2.45, 2.45], "Si1–Mo(s)": [2.69, 2.69, 2.79]}, "bader_charge_e": -0.05, "work_function_eV": {"the_layer_alone": 5.19, "with_it": 5.2}, "wavenumbers_cm-1": "166 212 234", "structure_Å": "Si1 0.00 0.00 2.15; Mo(s) -0.45 -1.62 0.04; Mo(s) -1.34 0.94 -0.12; Mo(s) 1.38 0.96 0.04; Si(l) -0.54 2.38 1.91; Si(l) -2.42 -0.29 1.91"}, "notes_on_the_results": {"doubts": ["In rev-vdW-DF2 1 of 5 starts of Si* didn't stay as they were. The lowest of those moved an atom of the surface by 1.9 Å, 0.33 eV above the given state."]}, "run_times": ["a search for a fragment's layers with the learned potential PET-MAD (89 atoms): 1,412 s on 16 vCPUs (AMD EPYC).", "anneals by molecular dynamics, and relaxations with a learned potential, and not DFT (76 atoms): 113 s on one shared H100.", "relaxations with a learned potential, and not DFT, 2 runs (76 to 77 atoms): 1 to 4 s each on one shared H100.", "rev-vdW-DF2 relaxation of a slab in our DFT code, 10 runs (76 to 77 atoms): 47 to 97 s each on 16 vCPUs (AMD EPYC).", "rev-vdW-DF2 single point on a slab in our DFT code, with a search for lower electronic states, 3 runs (76 to 77 atoms): 24 to 329 s each on 16 vCPUs (AMD EPYC).", "a search for a fragment's poses with the learned potential PET-MAD (77 atoms): 68 s on 16 vCPUs (AMD EPYC).", "r²SCAN+rVV10 single point on a slab in our DFT code, with a search for lower electronic states, 2 runs (76 to 77 atoms): 105 to 135 s each on 16 vCPUs (AMD EPYC).", "optB88-vdW single point on a slab in our DFT code, with a search for lower electronic states, 2 runs (76 to 77 atoms): 36 to 38 s each on 16 vCPUs (AMD EPYC).", "RPBE single point on a slab in our DFT code, with a search for lower electronic states, 2 runs (76 to 77 atoms): 30 to 37 s each on 16 vCPUs (AMD EPYC).", "rev-vdW-DF2 force constants of an adsorbate by finite differences in our DFT code (77 atoms): 70 s on 16 vCPUs (AMD EPYC)."]}